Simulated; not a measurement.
{"formula": "Ca2NiGe3", "space_group": "Fmmm", "property": "Bader charges", "method": {"name": "r²SCAN, with Bader's analysis of the density", "program": "our DFT code", "known_error": "In our tests on over 100 crystals, our DFT code's and VASP's mean charges of an element differed by 0.01 e in the median, and by about 0.3 e at most, in perchlorates, where our DFT code's match a calculation with all the electrons."}, "notes": ["A Bader charge is not an oxidation state: in a salt it's usually smaller, and in an alloy it also counts how the atoms share the space.", "Our own script averages the atoms' charges, and gives any maximum of the density on a bond between two like atoms of a non-metal or metalloid to those atoms.", "Electrons between the atoms, as in an electride, count as an atom's unless the density has a maximum there."], "structure": {"cell": {"a": 8.214, "b": 8.673, "c": 14.228}, "sites": [["Ca", "8f", 0.25, 0.25, 0.25], ["Ca", "8h", 0, 0.2488, 0], ["Ni", "8i", 0, 0, 0.3328], ["Ge", "8i", 0, 0, 0.1734], ["Ge", "16n", 0.239, 0, 0.4132]], "relaxed_in": "r²SCAN", "starting_structure": "a calculated one from the Alexandria database"}, "values": {"mean_charges_e": {"Ca": 1.42, "Ni": -0.59, "Ge": -0.75}, "mean_basin_volumes_Å3": {"Ca": 14.3, "Ni": 19.9, "Ge": 26.1}}, "ground_state": {"method": "r²SCAN", "program": "our DFT code", "energy_above_hull_meV_per_atom": 15, "magnetic_order": "none"}, "run_times": {"this_property": ["Our DFT code, r²SCAN single point with Bader charges (12 atoms, 360 k-points): 16 s on 16 vCPUs (AMD EPYC)."]}}